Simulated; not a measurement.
{"formula": "Na2VSiO4(CO3)", "space_group": "P2_1/m", "property": "relaxed structure and formation energy", "method": {"name": "r²SCAN+U (U = 1 eV on V)", "program": "dft", "known_error": "On oxides and halides with a U in our tests, it missed measured formation enthalpies by 0.03 eV per atom and volumes by 1% on average. Its competing phases and elements may have used any of our builds. Put on one zero, their energies agreed within 0.13 meV per atom in nine of ten, but about one magnetic run in fifty ended in another state."}, "notes": ["A learned potential took the relaxation's first steps, and DFT finished it. No distortion of lower symmetry was looked for, except any that an order of spins or orbitals brings, so the crystal may be unstable against one.", "The hull is built from a list of measured and predicted phases of these elements, in the same method. Most of those were relaxed by a learned potential and then loosely by DFT, which in a few left the potential's cell as it was.", "The energies of the metals with a U, and of O₂, F₂ and Cl₂, each have a shift that is fitted to measured formation enthalpies.", "A label such as O1 counts that element's sites, in the structure's order.", "Our list of phases has no other structure of this formula, so none was compared.", "In our tests on six oxides and oxyhalides of Ti or V with one d electron, the gap in r²SCAN with a U was 0.1 to 0.7 eV too narrow in three, but about 0.8 too wide in the three whose measured gaps are only 0.1 to 0.2 eV.", "r²SCAN+U can choose the wrong magnetic order, or give one to a crystal that really has none.", "A U can give moments to a compound with one d electron that really has none, as it does the metal SrVO₃, and VO₂, whose ions really pair."], "caution": "Some of these results are doubtful; see the notes after them.", "structure": {"cell": {"a": 5.296, "b": 6.536, "c": 8.883, "beta": 92.44}, "sites": [["Na", "4f", 0.2319, 0.001, 0.2797], ["V", "2e", 0.2029, 0.25, 0.8581], ["Si", "2e", 0.7289, 0.25, 0.0683], ["C", "2e", 0.2782, 0.25, 0.5831], ["O", "2e", 0.0541, 0.25, 0.6367], ["O", "2e", 0.3227, 0.25, 0.4469], ["O", "2e", 0.4241, 0.25, 0.0201], ["O", "2e", 0.456, 0.25, 0.6904], ["O", "2e", 0.8724, 0.25, 0.9072], ["O", "4f", 0.1984, 0.5468, 0.838]], "relaxed_in": "r²SCAN+U (U = 1 eV on V)", "before_relaxation": {"source": "a calculated one from the Materials Project", "space_group": "P2_1/m", "cell": {"a": 5.404, "b": 6.618, "c": 9.04, "beta": 93.05}, "sites": [["Na", "4f", 0.2352, 0.0001, 0.2797], ["V", "2e", 0.2037, 0.25, 0.8581], ["Si", "2e", 0.7319, 0.25, 0.0675], ["C", "2e", 0.2725, 0.25, 0.5835], ["O", "2e", 0.0522, 0.25, 0.6378], ["O", "2e", 0.3127, 0.25, 0.448], ["O", "2e", 0.4295, 0.25, 0.0186], ["O", "2e", 0.4517, 0.25, 0.6893], ["O", "2e", 0.8731, 0.25, 0.9085], ["O", "4f", 0.1967, 0.5477, 0.8382]]}}, "values": {"formation_energy_eV_per_atom": -2.338, "energy_above_hull_meV_per_atom": 46, "band_gap_eV": 1.25, "gap_is_direct": false, "least_direct_gap_eV": 1.37, "density_g_per_cm3": 2.69, "volume_Å3_per_atom": 12.8, "magnetic_order": "ferromagnetic", "kind_of_order_is_decided_in_this_method": false, "net_moment_μB_per_formula_unit": 1.0, "dimensions_of_bonding": 3, "is_polar": false, "nearest_neighbours_Å": {"C–O": 1.24, "Si–O": 1.61, "V–O": 1.82, "Na–O": 2.24}, "neighbours": {"Na": "6 O (5 at 2.24 to 2.48 and 1 at 3.03 Å) and 1 V at 3.04 Å [1 more O at 3.25 Å]", "V": "6 O at 1.82 to 2.09 Å [VO₆ octahedron, uneven bonds, angles 63 to 114°]", "Si": "4 O (2 at 1.61 and 2 at 1.65 Å) [SiO₄ tetrahedron, angles 105 to 112°]", "C": "3 O (1 at 1.24, 1 at 1.30 and 1 at 1.31 Å)", "O1 and O4": "1 C at 1.30 to 1.31 Å, 1 V at 2.05 to 2.09 Å (C–O–V 92 to 93°) and 2 Na at 2.34 to 2.37 Å", "O2": "1 C at 1.24 Å and 2 Na at 2.24 Å", "O3": "1 Si at 1.65 Å, 1 V at 1.82 Å (Si–O–V 143°) and 2 Na at 3.03 Å", "O5": "1 Si at 1.65 Å, 1 V at 1.82 Å (Si–O–V 134°) and 2 Na at 2.38 Å", "O6": "1 Si at 1.61 Å, 1 V at 1.95 Å (Si–O–V 141°) and 1 Na at 2.48 Å"}, "shortest_distances_of_other_pairs_Å": {"Na–C": 3.15, "V–Si": 3.19, "Na–Na": 3.26, "Na–Si": 3.51}, "lowest_mixture_of_other_formulas": [{"formula": "Na2CO3", "space_group": "C2/m", "share_of_atoms": 0.333, "formation_energy_eV_per_atom": -1.949, "structure_is_from": "the Materials Project"}, {"formula": "Na3V5O12", "space_group": "Ia-3d", "share_of_atoms": 0.278, "formation_energy_eV_per_atom": -2.457, "structure_is_from": "Alexandria"}, {"formula": "SiO2", "space_group": "P3_221", "share_of_atoms": 0.25, "formation_energy_eV_per_atom": -3.12, "structure_is_from": "the Materials Project"}, {"formula": "NaV(CO3)2", "space_group": "R-3", "share_of_atoms": 0.139, "formation_energy_eV_per_atom": -1.958, "structure_is_from": "our own calculations"}], "energy_above_that_mixture_meV_per_atom": 46}, "notes_on_the_results": {"notes": ["Through its 6 O, Na shares faces with 1 Na and 1 V, an edge with 1 Na, and corners with 2 V, 3 Si and 3 C. Through its 6 O, V shares faces with 2 Na, an edge with 1 C, and corners with 4 Na and 4 Si. Through its 4 O, Si shares corners with 6 Na and 4 V. Through its 3 O, C shares an edge with 1 V, and corners with 6 Na.", "The formation energy is relative to bcc Na, V's fitted energy, diamond Si, graphite and O₂'s fitted energy.", "The magnetic order is undecided, since the lowest states are too close to rank with confidence.", "Occupations of the d shells' natural orbitals, out of 1 for each spin, with U = 1 eV on V: V, majority 0.99, 0.34, 0.31, 0.22, 0.20 and minority 0.29 × 2, 0.18, 0.17, 0.11.", "The electrons with a U may settle in several states, and this is the lowest that a search found in this cell.", "The band gap is indirect, from the zone-boundary point k = (0, 0, 0.5) to a point near k = (0.48, 0.34, 0). Both edges of the gap belong to the majority spin. The least direct gap within one spin lies at a point near k = (0.23, 0, −0.31). Here k is in the reciprocal axes of the conventional cell."]}, "run_times": {"relaxation_and_ground_state": ["The learned potential PET-OMat, first guess at the structure, which DFT may not use (24 atoms): 7 s on 4 vCPUs (AMD EPYC).", "r²SCAN+U single point, 15 runs (spin-polarised): from 6 s (48 atoms, 12 k-points, light settings) to 32 s (96 atoms, 9 k-points, light settings) on 16 vCPUs, summing to 3.9 min.", "r²SCAN+U single point, 7 runs (24 atoms, 24 k-points, light settings): from 13 s to 26 s (both of those: spin-polarised) on 4 vCPUs (Intel Xeon), summing to 2.2 min.", "r²SCAN+U search for the lowest filling of the orbitals, 2 runs (24 atoms, 12 k-points, spin-polarised, light settings): 15 to 81 s each on 4 vCPUs (Intel Xeon).", "r²SCAN+U relaxation (24 atoms, 36 k-points, spin-polarised, 8 steps): 22 s on 16 vCPUs (Intel Xeon).", "r²SCAN+U single point with band energies, 3 runs (24 atoms, 140 k-points, spin-polarised): from 14 s (bands at 40 k-points) to 34 s (bands at 95 k-points) on 16 vCPUs, summing to 72 s.", "Together these used 1.7 vCPU-hours."]}}